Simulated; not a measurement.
{"formula": "Nb3SIBr3Cl3", "space_group": "P3m1", "property": "orbital make-up of the electronic states", "method": {"name": "r²SCAN+rVV10, with Löwdin's projections of the states", "program": "our DFT code", "known_error": "In our tests on 61 crystals, our DFT code and VASP agreed within 0.05 eV on a centre and 1 point on a share nine times in ten, but another choice of orbitals often changes a share by 10 to 60% of itself, and typically moves a centre by 0.1 eV, or by 0.3 for an early metal's d and 0.7 for a metal's p."}, "notes": ["Our DFT code projects the states on free atoms' orbitals, made orthogonal by Löwdin's method, and our own script averages over energy, so counts and shares are approximate.", "A shell's centre is the mean energy of the middle 80% of its filled states, over all its element's atoms, and its marks are the means around their 10% and 90% points. Its count includes its share of the bonds, so a formally empty shell has one too.", "Energies are from the valence-band top, and states are counted down to −17 eV. A shell may have gaps between its marks, so its centre is a mean and needn't be a level. Weight in a distant band can pull a mark far out, and the centre too.", "The shares of the highest filled and the lowest empty state are means over any states that are degenerate with them. Those within 0.3 eV can differ, since a flatter band nearby can outweigh that state.", "The rest of the states lies in shells that aren't named, such as most elements' outer s, or in no orbital, as between the atoms. Most metals' empty p shells aren't projected on, so their neighbours' counts and shares take in part of that weight.", "These states are calculated without spin–orbit coupling, which would split Br 4p and I 5p."], "caution": "The crystal's structure or ground state is in some doubt; see the notes after the results.", "values": {"filled_shells": {"Nb 4d": {"electrons_per_atom": 4.0, "centre_eV": -2.63, "lower_mark_eV": null, "upper_mark_eV": -0.1}, "S 3p": {"electrons_per_atom": 4.3, "centre_eV": -3.0, "lower_mark_eV": -4.6, "upper_mark_eV": -1.1}, "I 5p": {"electrons_per_atom": 5.2, "centre_eV": -2.63, "lower_mark_eV": -4.9, "upper_mark_eV": -1.5}, "Br 4p": {"electrons_per_atom": 5.3, "centre_eV": -3.03, "lower_mark_eV": -4.7, "upper_mark_eV": -1.5}, "Cl 3p": {"electrons_per_atom": 5.2, "centre_eV": -4.66, "lower_mark_eV": -5.7, "upper_mark_eV": -2.9}}, "shares_within_0.3_eV_of_the_valence_band_top_percent": {"Nb 4d": 80, "Br 4p": 7, "S 3p": 5, "Cl 3p": 3, "I 5p": 2, "the rest": 3}, "shares_within_0.3_eV_of_the_conduction_band_bottom_percent": {"Nb 4d": 71, "Cl 3p": 18, "Br 4p": 5, "S 3p": 2, "the rest": 4}, "shares_of_the_highest_filled_state_percent": {"Nb 4d": 78, "Br 4p": 9, "S 3p": 4, "I 5p": 3, "Cl 3p": 2, "the rest": 3}, "shares_of_the_lowest_empty_state_percent": {"Nb 4d": 72, "Cl 3p": 18, "Br 4p": 4, "S 3p": 1, "the rest": 5}}, "structure": {"cell": {"a": 7.111, "c": 6.285}, "sites": [["Nb", "3d", 0.133, 0.867, 0], ["S", "1a", 0, 0, 0.2793], ["I", "1b", "1/3", "2/3", 0.738], ["Br", "3d", 0.5026, 0.4974, 0.2249], ["Cl", "3d", 0.8373, 0.1627, 0.7525]], "relaxed_in": "r²SCAN+rVV10", "starting_structure": "a calculated one from the Open Quantum Materials Database"}, "ground_state": {"method": "r²SCAN+rVV10", "program": "our DFT code", "energy_above_hull_meV_per_atom": 0, "magnetic_order": "none"}, "notes_on_the_results": {"notes": ["Part of Nb 4d lies far down, among the s bands, which pull its lower mark down to −8.3 eV, so that isn't given as a value.", "The remaining notes are on the crystal's structure and ground state.", "At its size, the gap in r²SCAN+rVV10 is typically 20 to 40% too narrow, by our tests, and can be under half the real one."]}, "run_times": {"this_property": ["Our DFT code, r²SCAN+rVV10 single point with density of states (11 atoms, 4×4×4 k-mesh, 9×9×9 k-mesh for the density of states): 29 s on 16 vCPUs (Intel Xeon)."]}}